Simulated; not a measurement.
{"molecule": "TiMeF", "what": "The cross section and rate for the ionisation of fluoro(methyl)titanium by electrons, with its polarisability, in the gas", "formula": "CH3FTi", "ligands": {"Me": "methyl"}, "about": "Each species is calculated as one molecule in vacuum, in its lowest form found. Molecules are chosen to fill series, and some have never been made.", "series": ["The ions of MMeF, in the gas", "The ions of TiFX, in the gas", "The ions of TiMeX, in the gas", "The ions of TiMe₂₋ₙFₙ, in the gas", "The ions of TiMeFₙ, in the gas"], "method": {"structure": "The lowest form found of the neutral, a triplet, from starts that the learned potential OrbMol-v2 proposed. It was relaxed in ωB97X-D3(BJ), in PySCF.", "cross_section": "The binary-encounter-Bethe (BEB) model of Kim and Rudd (Phys. Rev. A 50, 3954), a formula with no fitted constant, on the binding and kinetic energies of Hartree–Fock orbitals from PySCF 2.15.1. Those are in def2-TZVP. The level with the largest share (95%) of the orbital that ωB97X-D3(BJ)'s ion lacks is moved to ωB97M-V's vertical ionisation energy, as is any that lies above that, and the others keep Hartree–Fock's energies, which are often too deep. The rates depend strongly on those levels, so they're rougher than the peak. It's the total over all the ions that a collision gives, but leaves out excitation followed by autoionisation. Orbitals of like energies are listed together. Atoms beyond Ne have that basis uncontracted, and SBKJC core potentials, after Huo and Kim (Chem. Phys. Lett. 319, 576). Ionisation from those cores is left out.", "on_G₀W₀'s_levels": "The same sum, on ωB97X-D3(BJ)'s orbitals in that basis, with their binding energies from PySCF's G₀W₀ (density-fitted, by analytic continuation), and with no level moved. Each estimates a band of the photoelectron spectrum, without spin–orbit coupling, though beyond about 20 eV a real band often breaks up into satellites. Levels that DFT puts deeper than 40 eV only keep DFT's energies, and are marked so. A level's make-up is Löwdin's, in the free atoms' orbitals. Each spin has levels of its own, which only roughly stand for the ion's multiplets.", "dipole_and_polarisability": "ωB97M-V without its VV10 term, in PySCF, with all electrons in x2c-TZVPPall and diffuse functions. The polarisability is the electronic part alone, from the dipole in small static fields."}, "checks_against_measurements": ["On 1 measured peak cross section of a transition metal's compound, BEB on Hartree–Fock's levels is off by 0.30 Å² (2.0%), but that is too few to judge. BEB on G₀W₀'s levels is off by 9.7%.", "The rates, and the cross sections away from the peak, aren't checked.", "On 23 measured first photoelectron bands of transition metals' compounds (mostly closed shells), G₀W₀ is off by a mean of 0.25 eV (2.6%) and at most 0.7 eV, which passes the limit of 5% that was set beforehand. Their deeper levels aren't checked.", "On 16 measured polarisabilities (of hydrides, halides, three metallocenes and OsO4), ωB97M-V is off by a mean of 0.31 Å³ (3.6%), which passes the limit of 6% that was set beforehand, as do its trends. It had no case like this one, so this counts as unchecked."], "vertical_ionisation_energy_eV": {"ωB97M-V": 7.39, "PBE0-D3(BJ)": 7.43, "r²SCAN-D4": 7.41, "B2GP-PLYP-D3(BJ)": 7.44, "CCSD(T)": 7.45}, "Hartree–Fock_orbitals_[binding_eV,kinetic_eV,electrons]": [[8.3, 43.5, 1, "moved to the ionisation energy"], [10.4, 32.9, 1], [10.5, 47.5, 1], [11.9, 103.3, 1], [14.3, 25.4, 4], [15.9, 79.5, 4], [16.6, 84.4, 2], [24.3, 32.9, 2], [40.1, 106.9, 2], [47.4, 65.5, 2], [48.6, 64.9, 1], [51.4, 65.3, 3], [78.2, 36.9, 1], [81.1, 37.0, 1], [304.0, 435.9, 2], [713.3, 1013.4, 2]], "BEB_cross_section_Å²": {"8 eV": 0.0661, "10 eV": 0.291, "12 eV": 0.656, "15 eV": 1.35, "20 eV": 3.0, "30 eV": 5.3, "50 eV": 7.18, "70 eV": 7.72, "100 eV": 7.68, "200 eV": 6.38, "500 eV": 3.92, "1000 eV": 2.42}, "its_peak": {"eV": 82, "Å²": 7.77}, "BEB_rate_coefficient_for_Maxwellian_electrons_m³_per_s": {"kT = 2 eV": {"value": 3.8e-16, "with_the_methods'_highest_and_lowest_ionisation_energies": [3.7e-16, 3.8e-16]}, "kT = 3 eV": {"value": 2.2e-15, "with_the_methods'_highest_and_lowest_ionisation_energies": [2.2e-15, 2.2e-15]}, "kT = 5 eV": {"value": 1.2e-14, "with_the_methods'_highest_and_lowest_ionisation_energies": [1.2e-14, 1.2e-14]}, "kT = 10 eV": {"value": 5.5e-14, "with_the_methods'_highest_and_lowest_ionisation_energies": [5.5e-14, 5.5e-14]}}, "on_G₀W₀'s_levels": {"G₀W₀_levels_[binding_eV,kinetic_eV,electrons,make-up]": [[7.4, 53.2, 1, "46% Ti 3d, 44% Ti 4s"], [8.4, 102.0, 1, "92% Ti 3d"], [9.6, 36.3, 1, "74% C 2p"], [9.7, 44.2, 1, "67% C 2p"], [13.6, 26.7, 1, "56% C 2p, 37% H 1s"], [13.6, 29.7, 3, "54% C 2p, 35% H 1s"], [14.0, 78.5, 4, "88% F 2p"], [14.5, 84.4, 2, "86% F 2p"], [21.4, 33.8, 2, "51% C 2s, 42% H 1s"], [34.6, 108.8, 2, "90% F 2s"], [42.3, 64.9, 2, "100% Ti 3p", "DFT's"], [43.1, 64.0, 1, "95% Ti 3p", "DFT's"], [44.3, 64.9, 3, "98% Ti 3p", "DFT's"], [67.9, 36.6, 1, "98% Ti 3s", "DFT's"], [69.4, 36.7, 1, "98% Ti 3s", "DFT's"], [278.3, 435.5, 2, "99% C 1s", "DFT's"], [672.2, 1012.9, 2, "100% F 1s", "DFT's"]], "BEB_cross_section_Å²": {"8 eV": 0.0577, "10 eV": 0.355, "12 eV": 0.87, "15 eV": 1.8, "20 eV": 3.73, "30 eV": 6.27, "50 eV": 8.32, "70 eV": 8.88, "100 eV": 8.81, "200 eV": 7.28, "500 eV": 4.45, "1000 eV": 2.75}, "its_peak": {"eV": 80, "Å²": 8.93}, "BEB_rate_coefficient_for_Maxwellian_electrons_m³_per_s": {"kT = 2 eV": 4.7e-16, "kT = 3 eV": 2.8e-15, "kT = 5 eV": 1.5e-14, "kT = 10 eV": 6.7e-14}, "agreement": "Its first level, at 7.38 eV, is within 1% of ωB97M-V's vertical ionisation energy. Its peak is 15% above that on Hartree–Fock's levels, and its rate at kT = 3 eV is 26% above theirs."}, "in_ωB97M-V": {"dipole_moment_D": 2.63, "mean_polarisability_Å³": 10.2}, "atoms_in_ωB97X-D3(BJ)_Å": "Ti 0.000 0.000 0.000; C -0.408 0.525 -2.003; H -1.451 0.854 -2.110; H -0.247 -0.296 -2.708; H 0.232 1.361 -2.319; F 0.644 -1.563 0.641", "run_times": ["ωB97X-D3(BJ) relaxations of a neutral species, with its vibrations, and its single points in four functionals and with spin–orbit coupling, and its ions at that structure, its Hartree–Fock orbitals and its dipole in small fields, in PySCF (6 atoms): 673 s on 4 vCPUs (AMD EPYC).", "ωB97X-D3(BJ) single points of a neutral and its cation, with the neutral's Hartree–Fock orbitals and G0W0 levels, in PySCF (6 atoms): 40 s on 4 vCPUs (AMD EPYC)."]}